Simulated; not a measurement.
{"formula": "NiRh3Ge", "space_group": "Cmcm", "property": "magnetocrystalline anisotropy and orbital moments", "method": {"name": "r²SCAN with spin–orbit coupling, in the projected form, by second variation, summed by tetrahedra", "program": "dft", "known_error": "On 20 ferromagnetic metals in our tests, given their measured structures and orders, it had the measured easy direction for 16 and the anisotropy constant within a factor of two for 10, but another order can reverse its sign. r²SCAN has no unique form for spins that can tilt. On 60 random magnets with small cells, in the DFT code but with smearing, older PAW data and coarser k-meshes, the spin–orbit part in its multicollinear form, which we trust less, differed from the projected form's by a median of 21%, and had the other sign for 6. In the projected form, second variation came within 10% of self-consistent runs for 56 of the 58 of those that had both."}, "notes": ["The anisotropy is for 0 K, and includes the dipolar energy. We haven't tested the orbital moments against measurements.", "An element's sites are numbered as they come in the structure.", "The remaining notes are on the crystal's structure and ground state.", "r²SCAN can give a metal moments that are too large, or that the real one lacks, and can choose the wrong order."], "caution": "Some of these results are doubtful; see the notes after them.", "values": {"anisotropy_constant_MJ_per_m3": 0.11, "anisotropy_energy_meV_per_magnetic_atom": 0.046, "easy_axis": "a", "hard_axis": "c", "direction_is_clear_of_the_k_point_error": false, "orbital_moments_μB": {"spins along a": {"Ni": 0.051, "Rh1": 0.009, "Rh2": 0.009, "Rh3": 0.021}, "spins along b": {"Ni": 0.058, "Rh1": 0.008, "Rh2": 0.014, "Rh3": 0.015}}}, "structure": {"cell": {"a": 3.959, "b": 16.847, "c": 3.939}, "sites": [["Ni", "4c", 0, 0.1509, 0.25], ["Rh", "4c", 0, 0.5578, 0.25], ["Rh", "4c", 0, 0.7492, 0.25], ["Rh", "4c", 0, 0.9438, 0.25], ["Ge", "4c", 0, 0.3477, 0.25]], "relaxed_in": "r²SCAN", "starting_structure": "a calculated one from the Alexandria database"}, "ground_state": {"method": "r²SCAN", "program": "dft", "energy_above_hull_meV_per_atom": 43, "magnetic_order": "antiferromagnetic"}, "notes_on_the_results": {"notes": ["In the calculated order, spins are parallel out to 4.35 Å, and opposed in all of the Ni–Ni pairs at 5.45 Å and in none at 5.59 Å. The real crystal's pattern can be another.", "Spin–orbit coupling is added to the collinear state by second variation. In r²SCAN the spin moments within atomic spheres are Ni ±0.89, Rh1 ±0.17, Rh2 ±0.24, Rh3 ±0.26 μB.", "The easiest direction comes out as a. Spins along b cost 0.046 meV per magnetic atom more, and along c, the hardest, 0.188. The barrier between the first two is K = 0.113 MJ/m³, to within about 0.058 from the k-points and how they are summed. K is too near its error, so which direction is easier isn't settled.", "In meV per magnetic atom, the energy along b less that along a is made of +0.081 from spin–orbit coupling in second variation with smearing, −0.045 from removing the smearing and +0.010 from the dipolar fields between the atoms (without a sample's shape). Half the change in each element's spin–orbit energy is Ni −0.133, Rh +0.191, Ge +0.015. That splits what two elements cause together equally between them, and would add up to the first part if second order were exact. The shares leave out what removing the smearing adds, so they are at best a rough guide to which element causes the anisotropy.", "Orbital moments are means over a site's atoms, projected on orthogonalised (Löwdin) atomic orbitals, in second variation, and positive where parallel to the atom's spin.", "The elements' parts nearly cancel, so second variation may be far off a self-consistent result.", "The dipolar part is summed over the spin density of the run without spin–orbit coupling. It leaves out each atom's field on itself, taking an atom to be all the points that lie nearest to it.", "In its projected form, r²SCAN sees the spin density only along the direction that is being tested, so a tilt of the spins away from that direction has no exchange field.", "The finest k-mesh has 1,344 points. The directions' energies are summed on it by tetrahedra, which have no smearing but converge more slowly with the k-mesh. The density, the spin and orbital moments and the elements' shares have a Gaussian smearing of 0.1 eV. The PAW data and the cutoff, of 528 eV, are the defaults of the DFT code."]}, "run_times": {"this_property": ["r²SCAN single point (20 atoms, 168 k-points, spin-polarised): 70 s on 8 vCPUs (Intel Xeon).", "NumPy and SciPy, dipolar sum over the spin density: 11 s on 8 vCPUs (Intel Xeon).", "r²SCAN single point with force-theorem magnetic anisotropy, continued from the converged state (20 atoms, 168 k-points, 1,344-point k-mesh for the non-self-consistent bands, spin-polarised): 17 min on 8 vCPUs (Intel Xeon).", "Together these used 2.5 vCPU-hours."]}}